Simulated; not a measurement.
{"formula": "PdPt2Cu", "space_group": "Imma", "property": "electric field gradients and quadrupole couplings", "method": {"name": "r²SCAN", "program": "our DFT code", "known_error": "These runs use's own PAW data, which differ from the ground state's."}, "notes": ["The gradients are for atoms at rest. Vzz is the tensor's principal value of largest size. A coupling is the size of eQVzz/h, for the isotope's tabulated quadrupole moment Q (Stone, IAEA, INDC(NDS)-0833, 2021). A site's number counts its element's sites in the structure's order.", "Spin–orbit coupling is left out, which can move the gradients at and beside Pt. In our tests it moved some heavy elements' by next to nothing, and Bi's in Bi₂Se₃ by over half."], "caution": "Some of these results are doubtful; see the notes after them.", "values": {"sites": {"Pd": {"Vzz_1e21_V_per_m2": 0.98, "asymmetry": 0.81, "isotope": "105Pd", "quadrupole_coupling_size_MHz": 15.7, "highest_NQR_line_MHz": 4.28}, "Pt1": {"Vzz_1e21_V_per_m2": -1.45, "asymmetry": 0.39, "Vzz_axis": "at 67° to its shortest bond (to Pd)"}, "Pt2": {"Vzz_1e21_V_per_m2": -1.97, "asymmetry": 0.72, "Vzz_axis": "along b"}, "Cu": {"Vzz_1e21_V_per_m2": -1.21, "asymmetry": 0.64, "isotope": "63Cu", "quadrupole_coupling_size_MHz": 6.42, "highest_NQR_line_MHz": 3.42}}}, "structure": {"cell": {"a": 5.469, "b": 7.745, "c": 5.424}, "sites": [["Pd", "4a", 0, 0, 0], ["Pt", "4b", 0, 0, 0.5], ["Pt", "4c", 0.25, 0.25, 0.25], ["Cu", "4d", 0.25, 0.25, 0.75]], "relaxed_in": "r²SCAN", "starting_structure": "a guess, made by putting other elements into another crystal's structure, and relaxing or resizing it with learned potentials"}, "ground_state": {"method": "r²SCAN", "program": "our DFT code", "energy_above_hull_meV_per_atom": 0, "magnetic_order": "none"}, "notes_on_the_results": {"notes": ["At Pt1, a coarser mesh of k-points changes the gradient by 9%.", "At Pt2, a coarser mesh of k-points changes the gradient by 8%.", "By Löwdin's projections in our DFT code, Pt1's d orbitals hold 9.05 electrons, and dxy + dx²−y² − (dxz + dyz)/2 − dz² is −0.15, with z along the axis of Vzz; Pt2's d orbitals hold 8.96 electrons, and dxy + dx²−y² − (dxz + dyz)/2 − dz² is +0.02, with z along the axis of Vzz. These counts move charge from anions to cations, so they compare only between sites with like neighbours, and to about 0.03 electron. A positive imbalance makes Vzz more positive, but uneven p orbitals, which aren't counted, often outweigh it.", "The gradient at Pd, Pt1 and Pt2 is what is left of large parts that cancel. In our repeats of gradients over 0.3 × 10²¹ V/m² that passed our other checks, our DFT code's and VASP's sizes differed by over a quarter at 3 of 36 sites of Pd.", "At Pd and Cu, a coarser mesh of k-points may change the gradient by up to a quarter, or by 0.04 × 10²¹ V/m² where it is small.", "We haven't compared a gradient at Pt1 and Pt2 with measurement, so the known error doesn't cover it.", "Where the asymmetry is near 1, Vzz's sign and axis say little."]}, "run_times": {"this_property": ["Our DFT code, r²SCAN single point with electric field gradients (8 atoms, 15×15×15 k-mesh): 78 s on 4 vCPUs (Intel Xeon).", "Our DFT code, r²SCAN single point with electric field gradients on a coarser k-mesh as a check (8 atoms, 12×12×12 k-mesh): 89 s on 4 vCPUs (Intel Xeon).", "Our DFT code, r²SCAN single point (8 atoms, 9×9×9 k-mesh): 32 s on 4 vCPUs (AMD EPYC).", "Together these used 13 vCPU-minutes."]}}